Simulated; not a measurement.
{"formula": "LiHoO2", "space_group": "P2_1/c", "property": "Seebeck coefficient against doping and temperature", "of": {"carriers": "holes"}, "method": {"name": "Boltzmann equation at a constant relaxation time, on r²SCAN's bands with spin–orbit coupling", "program": "VASP 6.6.1 and BoltzTraP2 26.3.1", "known_error": "In our only tests with gaps over 1 eV in r²SCAN, on three oxides and TiCoSb, whose gaps reach 2.2 eV, it fell short of all 14 measured coefficients, typically by a third."}, "notes": ["The bands are VASP's, with its own PAW files, since our DFT code can't give spin–orbit coupling with the PAW files that we made to hold 4f in the core. So their gap without the coupling can differ from the ground state's.", "BoltzTraP2 interpolated the bands from 557 k-points that symmetry leaves distinct, and misses further points near the edges by about 1 meV.", "Each mass is that of one parabolic band with as many holes and the same conductivity or Seebeck coefficient.", "While one sign of carrier conducts, the coefficient depends on how the relaxation time changes with energy, and not on its length. The second set of values has scattering in proportion to the density of states, which in doped crystals missed measurements by more, nearly always falling short, and sometimes had the wrong sign.", "Doping only moves the Fermi level in the static crystal's bands, which is crude at 10²¹ per cm³. Phonon drag and polarons are left out, and whether the crystal can be so doped or so heated isn't calculated.", "The remaining notes are on the crystal's structure and ground state.", "A real form can lie above another if it is made at high pressure or temperature. DFT can also misrank two forms, as r²SCAN puts rutile above anatase, and hcp Co above bcc.", "Ho is calculated as trivalent, with its 4f electrons held in the core, so their moment and levels are left out. Its PAW file is pslibrary's, regenerated with an added f projector that was set by agreement with VASP.", "The gap in r²SCAN is usually too narrow, but the 4f levels that are left out, above all Pr's and Tb's, can really lie inside a wide gap, and make the real one narrower still."], "caution": "Some of these results are doubtful; see the notes after them.", "values": {"net_doping_per_cm3": [1e+18, 1e+19, 1e+20, 1e+21], "seebeck_coefficient_microvolt_per_K": {"300 K": [745, 547, 353, 175], "600 K": [809, 611, 412, 213], "900 K": [832, 634, 435, 235]}, "seebeck_coefficient_with_scattering_by_density_of_states_microvolt_per_K": {"300 K": [638, 440, 251, 127], "600 K": [769, 571, 375, 192], "900 K": [809, 610, 412, 216]}, "seebeck_coefficient_by_axis_microvolt_per_K": {"best conducting": {"300 K": [739, 541, 348, 172], "600 K": [807, 608, 410, 212], "900 K": [830, 631, 433, 232]}, "second": {"300 K": [752, 554, 360, 179], "600 K": [810, 612, 414, 213], "900 K": [830, 632, 433, 232]}, "third": {"300 K": [730, 532, 335, 145], "600 K": [829, 631, 434, 247], "900 K": [909, 711, 514, 322]}}, "conductivity_over_relaxation_time_1e18_per_ohm_m_s": {"300 K": [0.016, 0.16, 1.6, 16], "600 K": [0.014, 0.14, 1.4, 13], "900 K": [0.012, 0.12, 1.1, 11]}, "conductivity_over_relaxation_time_by_axis_1e18_per_ohm_m_s": {"best conducting": {"300 K": [0.025, 0.25, 2.5, 23], "600 K": [0.021, 0.21, 2.1, 20], "900 K": [0.017, 0.17, 1.7, 16]}, "second": {"300 K": [0.023, 0.23, 2.3, 23], "600 K": [0.02, 0.2, 2.0, 20], "900 K": [0.017, 0.17, 1.7, 16]}, "third": {"300 K": [0.0012, 0.012, 0.11, 1.0], "600 K": [0.00092, 0.0092, 0.091, 0.86], "900 K": [0.00096, 0.0096, 0.096, 0.96]}}, "fermi_level_below_the_valence_band_top_eV": {"300 K": [-0.15, -0.09, -0.03, 0.05], "600 K": [-0.36, -0.24, -0.12, 0.01], "900 K": [-0.6, -0.42, -0.24, -0.05]}, "conductivity_mass_in_electron_masses": {"300 K": [1.7, 1.7, 1.7, 1.8], "600 K": [2.0, 2.0, 2.0, 2.1], "900 K": [2.4, 2.4, 2.5, 2.6]}, "seebeck_mass_in_electron_masses": {"300 K": [7.0, 7.0, 7.2, 7.7], "600 K": [5.8, 5.8, 5.7, 5.4], "900 K": [4.6, 4.6, 4.6, 4.3]}, "highest_power_factor_over_relaxation_time_1e10_W_per_m_K2_s": {"300 K": 48, "600 K": 61, "900 K": 61}, "doping_at_that_power_factor_per_cm3": {"300 K": 1e+21, "600 K": 1e+21, "900 K": 1e+21}, "seebeck_coefficient_at_that_power_factor_microvolt_per_K": {"300 K": 175, "600 K": 213, "900 K": 235}, "gap_of_these_bands_eV": 4.73}, "structure": {"cell": {"a": 6.144, "b": 6.086, "c": 6.236, "beta": 119.42}, "sites": [["Li", "4e", 0.2062, 0.157, 0.432], ["Ho", "4e", 0.2676, 0.6311, 0.5231], ["O", "4e", 0.0474, 0.6079, 0.7364], ["O", "4e", 0.4869, 0.1742, 0.1509]], "relaxed_in": "r²SCAN", "starting_structure": "a calculated one from the Materials Project"}, "ground_state": {"method": "r²SCAN", "program": "our DFT code", "energy_above_hull_meV_per_atom": 13, "magnetic_order_without_4f_moments": "none"}, "notes_on_the_results": {"notes": ["The bands have a gap of 4.73 eV, against a gap of 4.76 eV without spin–orbit coupling. The 4f electrons of Ho are held in the core. That leaves out their moments, which would scatter the carriers, and their levels, which may lie in the gap and trap them.", "Within 0.3 eV of their top, the valence bands have maxima at Γ (one valley), at the zone-boundary point k = (0.5, 0.5, 0) (one valley, 0.06 eV lower) and at the zone-boundary point k = (0.5, 0, 0) (one valley, 0.25 eV lower). Here k is in the reciprocal axes of the conventional cell. Valleys with a barrier of under 15 meV between them count as one.", "The values without an axis are for grains of all orientations side by side. In so low a symmetry the axes are the conductivity's principal ones, which are found anew at each doping and temperature. It can conduct under 5% as well along the third as it does at best, so the coefficient there is of little use.", "The highest power factor is sought among the dopings of 10¹⁷ to 10²¹ per cm³ that give the coefficient the carriers' own sign, and leave the Fermi level within 0.5 eV of the gap. At 300, 600 and 900 K it is still rising at one of those limits.", "The remaining notes are on the crystal's structure and ground state.", "The crystal lies 13 meV per atom above another structure of this formula, one built by analogy with a form of LiDyO₂, in space group Pnma."]}, "run_times": {"this_property": ["VASP, r²SCAN single point (16 atoms, 3×3×3 k-mesh, light settings): 2.0 min on 4 vCPUs (AMD EPYC).", "VASP, r²SCAN single point (16 atoms, 5×5×5 k-mesh): 4.2 min on 16 vCPUs (AMD EPYC).", "VASP, r²SCAN single point with band energies (16 atoms, 48 k-points, bands at 123 k-points): 6.3 min on 16 vCPUs (AMD EPYC).", "VASP, r²SCAN+SOC single point with band energies, 3 runs (16 atoms, 48 k-points): from 32 min (bands at 64 k-points) to 87 min (bands at 261 k-points) on 16 vCPUs, summing to 3.1 h.", "BoltzTraP2, band interpolation and Boltzmann transport (16 atoms, 11 bands, 557 irreducible k-points): 10 s on 4 vCPUs (AMD EPYC).", "BoltzTraP2, band interpolation and search for valleys (16 atoms, 11 bands, 557 irreducible k-points): 5 s on 4 vCPUs (AMD EPYC).", "Together these used 53 vCPU-hours."]}}